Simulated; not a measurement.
{"formula": "Sc3Zr2Ag3", "space_group": "Immm", "property": "plasma frequency and Fermi velocity", "method": {"name": "r²SCAN", "program": "The DFT code and BoltzTraP2 26.3.1", "known_error": "In our tests on 28 metals, its plasma frequencies missed the measured ones by 13% in the median and were mostly too high, most of all in the magnets Fe and FeSn, at 1.7 and 2.6 times the measured."}, "notes": ["BoltzTraP2 interpolated the bands from 1449 irreducible k-points. The sums over the Fermi surface are at 300 K, without spin–orbit coupling. The plasma frequency is Drude's, unscreened. All electrons are taken to have one mean free path λ, which isn't calculated. Correlations that make electrons heavier are left out."], "values": {"plasma_frequency_eV": 3.34, "rms_fermi_velocity_1e5_m_per_s": 3.0, "resistivity_times_mean_free_path_1e-16_ohm_m2": 14.4, "lowest_plasma_frequency_eV": 2.91, "highest_plasma_frequency_eV": 3.62, "resistivity_times_mean_free_path_along_best_axis_1e-16_ohm_m2": 13.2, "resistivity_times_mean_free_path_along_worst_axis_1e-16_ohm_m2": 17.5}, "structure": {"cell": {"a": 3.348, "b": 4.89, "c": 20.403}, "sites": [["Sc", "2a", 0, 0, 0], ["Sc", "4j", 0.5, 0, 0.375], ["Zr", "4i", 0, 0, 0.2354], ["Ag", "2c", 0.5, 0.5, 0], ["Ag", "4j", 0.5, 0, 0.1158]], "relaxed_in": "r²SCAN", "starting_structure": "a calculated one from the Alexandria database"}, "ground_state": {"method": "r²SCAN", "program": "dft", "energy_above_hull_meV_per_atom": 52, "magnetic_order": "none"}, "notes_on_the_results": {"notes": ["The plasma frequency is 3.62 eV along a, 3.45 along b and 2.91 along c, with a root mean square of 3.34. On their own k-mesh, these sums have 0.99 states per eV and atom at the Fermi level.", "The resistivity times λ is 13.2 × 10⁻¹⁶ Ω m² along b, 13.4 along a and 17.5 along c, with a harmonic mean of 14.4."]}, "run_times": {"this_property": ["r²SCAN single point with band energies (8 atoms, 336 k-points, bands at 98 k-points): 22 s on 4 vCPUs (AMD EPYC).", "r²SCAN single point with band energies, 6 runs (8 atoms, 336 k-points): from 12 s (bands at 229 k-points) to 33 s (bands at 1,449 k-points) on 16 vCPUs (AMD EPYC), summing to 1.8 min.", "BoltzTraP2, band interpolation and Boltzmann transport, 4 runs (8 atoms, 7 bands): from 3 s (98 irreducible k-points) to 11 s (1,449 irreducible k-points) on 4 vCPUs (Intel Xeon), summing to 22 s.", "Together these used 32 vCPU-minutes."]}}